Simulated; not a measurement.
{"film": "amorphous In–Zn oxide (In:Zn = 1:2)", "defect": "an oxygen vacancy", "method": "Plane-wave PAW DFT in VASP 6.6.1, with the potentials In_d, Ga_d_GW, Zn, O and H, at 450 eV, in a periodic amorphous cell of about 72 metal atoms, made self-consistent at the one k-point (¼, ¼, ¼). Each run begins with a rough one in PBEsol, which in a charged cell gives a BRMIX warning, as it starts from neutral atoms. Every run is a single point at a structure that r²SCAN relaxed in our DFT code, in a cell that a learned potential had quenched. A defect's structure is a minimum from a search about one site. It needn't be the lowest there, nor its charge the stable one. The cell has one defect for about 100 O, and a uniform background cancels any charge. Its O are matched to the perfect film's by the least movement, which also names any vacant site, and a distance from the defect is from the nearest of that site and its H. The O K edge is the absorption of X-rays by one O's 1s electron, in the dipole approximation, as the mean of three polarisations. The cell is made self-consistent, without spin, with a whole 1s electron or half of one taken from that O and from the cell, in the meta-GGA r²SCAN or LAK. With that density held, the empty levels are found at four special k-points. A line's energy is its level, plus the cost in total energy of the whole hole in the same functional, plus one constant for each method, which puts crystalline ZnO's highest peak at 537.6 eV, the median of seven published spectra, which span 1.1 eV. Lines are Gaussians, 1 eV wide at half height, and there are no vibrations or excitations of a second electron. Everything is for 528 to 548 eV. The edge is where the cross-section first reaches 0.25 Mb, the mean energy is weighted by it, and a peak is a maximum that stands out by 3% of the highest. An initial-state shift is the depth of r²SCAN's 1s level with no hole, less the mean in the perfect cell. For that, the levels of the half of the atoms that lie furthest from the defect are aligned with the perfect cell's. The O is the hydroxyl's, or at a vacancy the one within 4 Å whose level the vacancy changes most, up or down. It's compared with the O at the same site of the perfect film. A film's spectrum would be the mean over all its O. In, Ga and Zn count as bonded to O within 2.65, 2.35 and 2.5 Å, and to H within 2.45, 2.2 and 2.25, and H to O within 1.3.", "film's_making": "The film is modelled by 7 cubic, periodic and stoichiometric cells of 156 atoms, with no surface and no hydrogen of their own. A learned potential cooled each from a melt, at 10 K/ps from 1,900 to 700 K, at no pressure. 1 more of this film's cells was dropped for beginning to crystallise. r²SCAN relaxed the cells to zero pressure, though a cube keeps a shear stress of about 1 GPa, and aged them: it put a vacancy (neutral, and +2) or a proton at each O, or a hydride beside each metal atom, relaxed, undid that and relaxed again, and kept any form that was over 0.04 eV lower with no O–O or metal–metal bond. A wider search can still find lower ones. A sputtered or ALD film isn't made so, and its structure may differ.", "known_errors": "At three sites in r²SCAN with a whole hole, a 3×3×3 mesh in place of the four k-points changed the cross-section by 1% on average, and moved the edge and peaks by at most 0.1 eV, though a faint peak can come or go. No larger cell was tried, and no second code has repeated a spectrum.", "lab_check": "Six measured peaks of crystalline β-Ga₂O₃, In₂O₃ and Mg(OH)₂ were compared with our nearest ones. On the scale that we had fixed beforehand, from the highest peaks of ZnO and MgO, r²SCAN's with a whole hole were 1.0 eV off on average, or 30% of the peaks' spacing, which misses our bar of 15%. That matched different peaks of MgO, so after seeing the spectra we set the scale here on ZnO alone. On it the miss is 0.5 eV (15%) with a whole hole in either functional, which is no fresh test. Half a hole does as well on the oxides, but gives no separate first peak in the hydroxide. The heights weren't checked, and we found no measured spectrum of a film like these or of a defect.", "series": "O K edges: oxygen vacancies in amorphous In–Zn oxide (In:Zn = 1:2)", "cell": {"name": "cell 4, site 88", "atoms_with_no_defect": "In24 Zn48 O84", "side_Å": 12.48, "film's_density_g/cm³": 6.17}, "charge": "0", "metals_about_the_vacant_site_in_the_perfect_film": "In2Zn", "atoms_within_4_Å_of_the_defect_or_described_below,_by_their_numbers_in_this_cell,_xyz_in_Å": "the vacant site: 0.00 0.00 0.00; In 3: 1.22 -0.60 0.83; Zn 30: 0.32 1.36 -0.86; In 6: -0.30 -1.55 -1.43; O 118: -2.03 -1.64 -0.28; O 112: 0.33 -2.49 1.22; Zn 57: -2.74 -0.19 0.89; O 98: 1.33 0.42 2.65; O 89: -0.89 1.71 -2.37; O 105: 0.35 3.03 0.34; Zn 47: 1.28 2.25 1.93; Zn 35: -1.56 -2.41 1.52; O 131: 1.63 -1.54 -2.39; O 109: 3.22 -0.75 0.18; O 122: 1.88 1.90 -2.03; Zn 24: -0.60 0.32 3.29; O 99: -3.01 1.54 0.26; O 72: -2.10 -0.75 2.64; O 146: -1.03 2.12 2.80; O 144: -1.47 -1.23 -3.20; In 11: -1.87 3.15 1.16; Zn 62: -0.58 0.38 -3.84", "O": "atom 118", "is": "the most changed O within 4 Å", "neighbours_(and_how_many_O_each_metal_has)": "Zn at 1.99 Å (4 O), Zn at 2.01 Å (4 O), Zn at 2.01 Å (4 O), In at 2.08 Å (4 O)", "from_the_defect_Å": 2.63, "in_the_perfect_film": "Zn at 1.96 Å (4 O), Zn at 1.98 Å (4 O), Zn at 1.99 Å (4 O), In at 2.09 Å (5 O)", "moved_from_there_Å": 0.22, "initial-state_shift_in_r²SCAN_eV": -0.08, "of_which_the_change_from_the_perfect_film_eV": 0.36, "absorption_in_the_perfect_film": {"cross-section_in_Mb_at_every_0.5_eV_from_528_eV": {"r²SCAN, whole hole": "0.00 0.00 0.00 0.00 0.01 0.03 0.07 0.14 0.25 0.35 0.49 0.62 0.73 0.81 0.87 0.84 0.78 0.83 0.90 0.96 0.96 0.82 0.72 0.72 0.78 0.71 0.56 0.45 0.40 0.40 0.41 0.37 0.33 0.32 0.31 0.29 0.30 0.32 0.31 0.30 0.30", "r²SCAN, half a hole": "0.00 0.00 0.00 0.01 0.03 0.07 0.12 0.20 0.27 0.36 0.47 0.53 0.62 0.81 0.91 0.81 0.75 0.85 1.03 1.13 1.06 0.95 0.92 1.01 1.08 0.96 0.74 0.59 0.55 0.55 0.50 0.44 0.42 0.40 0.37 0.36 0.38 0.37 0.35 0.35 0.34", "LAK, whole hole": "0.00 0.00 0.00 0.00 0.01 0.03 0.08 0.17 0.27 0.37 0.50 0.62 0.72 0.79 0.83 0.79 0.76 0.83 0.90 0.94 0.89 0.76 0.69 0.70 0.75 0.67 0.52 0.43 0.38 0.38 0.39 0.37 0.32 0.31 0.30 0.29 0.29 0.31 0.30 0.29 0.29"}, "peaks_in_eV_(and_Mb)": {"r²SCAN, whole hole": "535.1 (0.88), 537.7 (0.98), 540.0 (0.78)", "r²SCAN, half a hole": "534.9 (0.92), 537.5 (1.13), 539.9 (1.08)", "LAK, whole hole": "535.0 (0.83), 537.6 (0.94), 540.0 (0.75)"}, "edge_eV": {"r²SCAN, whole hole": 532.01, "r²SCAN, half a hole": 531.84, "LAK, whole hole": 531.9}, "mean_energy_eV": {"r²SCAN, whole hole": 538.65, "r²SCAN, half a hole": 538.95, "LAK, whole hole": 538.59}}, "absorption_with_the_defect": {"cross-section_in_Mb_at_every_0.5_eV_from_528_eV": {"r²SCAN, whole hole": "0.00 0.00 0.00 0.00 0.01 0.05 0.17 0.34 0.39 0.42 0.44 0.44 0.44 0.53 0.76 0.97 0.96 0.94 1.11 1.17 0.99 0.77 0.68 0.63 0.60 0.57 0.49 0.40 0.38 0.39 0.38 0.35 0.31 0.31 0.34 0.32 0.28 0.28 0.28 0.28 0.29", "r²SCAN, half a hole": "0.00 0.00 0.00 0.01 0.05 0.15 0.33 0.43 0.42 0.40 0.41 0.41 0.42 0.55 0.76 0.87 0.84 1.00 1.29 1.35 1.15 1.03 0.95 0.86 0.85 0.78 0.63 0.55 0.53 0.50 0.46 0.40 0.39 0.41 0.39 0.34 0.33 0.33 0.32 0.32 0.34", "LAK, whole hole": "0.00 0.00 0.00 0.00 0.01 0.06 0.20 0.35 0.41 0.43 0.44 0.43 0.43 0.54 0.75 0.93 0.92 0.94 1.11 1.12 0.91 0.72 0.65 0.61 0.57 0.53 0.45 0.38 0.36 0.38 0.37 0.34 0.31 0.32 0.34 0.31 0.27 0.27 0.27 0.27 0.28"}, "peaks_in_eV_(and_Mb)": {"r²SCAN, whole hole": "535.7 (1.00), 537.3 (1.18)", "r²SCAN, half a hole": "537.3 (1.37)", "LAK, whole hole": "535.7 (0.95), 537.2 (1.15)"}, "edge_eV": {"r²SCAN, whole hole": 531.22, "r²SCAN, half a hole": 530.79, "LAK, whole hole": 531.15}, "mean_energy_eV": {"r²SCAN, whole hole": 538.47, "r²SCAN, half a hole": 538.65, "LAK, whole hole": 538.41}}, "change_from_the_perfect_film_eV": {"edge": {"r²SCAN, whole hole": -0.79, "r²SCAN, half a hole": -1.05, "LAK, whole hole": -0.75}, "mean energy": {"r²SCAN, whole hole": -0.18, "r²SCAN, half a hole": -0.29, "LAK, whole hole": -0.18}}, "run_times": ["r²SCAN ground state, with core levels and field gradients, in VASP, 2 runs (155 to 156 atoms): 673 to 675 s each on 16 vCPUs (AMD EPYC, Intel Xeon).", "r²SCAN single point with a core hole, and its absorption at that density, in VASP, 2 runs (155 to 156 atoms): 1,297 to 1,392 s each on 16 vCPUs (AMD EPYC, Intel Xeon).", "r²SCAN single point with half a core hole, and its absorption at that density, in VASP, 2 runs (155 to 156 atoms): 962 to 1,373 s each on 16 vCPUs (AMD EPYC, Intel Xeon).", "LAK single point with a core hole, and its absorption at that density, in VASP, 2 runs (155 to 156 atoms): 1,803 to 1,931 s each on 16 vCPUs (AMD EPYC, Intel Xeon).", "LAK ground state, with core levels and field gradients, in VASP, 2 runs (155 to 156 atoms): 578 to 681 s each on 16 vCPUs (AMD EPYC)."]}